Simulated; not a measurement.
{"title": "an adsorbed RuF₄ taking F from the terrace, and leaving as RuF₅, on RuAl(110) with 4 F on the cell's terrace", "sort": "a metal adatom's uptake of a ligand, and its desorption", "process": "chemical etching, by neutral molecules or atoms in a vacuum, with no ions, light or solvent", "equation": "*RuF₄ + *F → RuF₅(g)", "notation": "A star marks an atom or group that is bound to the metal, and (g) one molecule in the gas. The adatom is written with every ligand that touches it, whether or not that also touches the terrace.", "surface": "RuAl(110), with one Ru adatom as *RuF₄, and 4 further F on the terrace in each cell (4.0 per nm²). A learned potential relaxed 240 arrangements, and DFT 3 of the lowest that have just those ligands on the adatom, a further F near it and a whole terrace. The lowest that kept those ligands and the terrace in DFT is used, and another form may be lower.", "series": [{"series": "A metal's adatom takes a ligand from the terrace and desorbs (the element that it takes: F; the atoms of that element that it already has: 4; its other ligands, which are O atoms: 0; the atoms of that element on the cell's terrace: 4)", "what_changes": "the metal and its face", "here": "Ru on RuAl(110)"}, {"series": "A metal's adatom takes a ligand from the terrace and desorbs (the metal and its face: Ru on RuAl(110); the element that it takes: F; its other ligands, which are O atoms: 0; the atoms of that element on the cell's terrace: 4)", "what_changes": "the atoms of that element that it already has", "here": 4}, {"series": "A metal's adatom takes a ligand from the terrace and desorbs (the metal and its face: Ru on RuAl(110); the element that it takes: F; the atoms of that element that it already has: 4; its other ligands, which are O atoms: 0)", "what_changes": "the atoms of that element on the cell's terrace", "here": 4}], "method": {"slab": "The slab was cut from the bulk crystal, with 4 atomic layers. The lowest 2 are held at the bulk's places. For this record DFT relaxed all but the 32 held atoms of the slab's 73 (Al₃₂Ru₃₃F₈), in a periodic cell of 11.91 by 10.31 Å at 125° (1.00 nm²) that is 22.5 Å high.", "dft": "Plane-wave PAW DFT, with a cutoff of 570 eV (around which the plane waves fade out), a 3×3 mesh of k-points centred on Γ, Gaussian smearing of 0.2 eV and a dipole correction. Each gas is one molecule in a box, at the same cutoff. Structures were converged on r²SCAN+rVV10's own forces, to 0.03 eV/Å unless a doubt says otherwise, by our optimiser, in which a learned potential only chooses the next point. Each energy is then a single point with a search for lower electronic states, magnetic ones included. The values in rev-vdW-DF2 and RPBE are such single points on r²SCAN+rVV10's structures, and not those methods' own minima or saddles. RPBE has no dispersion term, so can put a state that dispersion binds, as it does a large adsorbed molecule, far too high.", "search": "Paths were searched with the potential PET-MAD (PET-MAD-S 1.6, learned from r²SCAN without spin), with D3(BJ) added. From 4 choices of reacting atoms it relaxed 240 poses with the bonds half made, tried to climb from 0 of them to saddles, and drove the bonds from 78 other starts, and found 0 paths. The choices were of these sorts: with F pulled along the terrace; with F pulled off the terrace. A path, or another reaction altogether, may exist. Beside those counts, a second search from 20 new starts, with another learned potential, offered DFT no further path.", "zero_point_terms": "They are harmonic, from the vibrations of 9 atoms at and around the reacting bonds, with all the others held.", "warnings": "The optimiser's points go through the program's interface for dynamics, which can warn of a trajectory's energy whenever the search jumps to an unrelated structure. A real change of electronic state at a given structure shows against its single point, and is then listed as a doubt."}, "known_errors": ["This sort of step hasn't been checked against measurements. In a related check of 14 measured bonds of H, O, Cl and I atoms to metals, r²SCAN+rVV10 overbound by a mean 12% (28% in the four with a halogen), where RPBE erred by 5%.", "In 25 such steps whose site and path were searched again, from other seeds and harder, the barrier moved by a mean 0.09 eV (16%). It fell by 0.1 to 0.2 eV in four, and rose by 0.1 to 0.5 eV in six. ", "Energies are electronic ones, extrapolated to no smearing, with no zero-point, thermal or entropy terms and no spin–orbit coupling. They hold for this slab and coverage, and the slab's size wasn't varied for this case.", "The adatom stands for one that a step edge, an ion or earlier etching has supplied, and the cost of making it isn't included. Real metals often etch through a thicker reacted layer, or as dimers and trimers, which weren't calculated."], "doubts": ["The leaving molecule has an open shell, for which semilocal DFT without spin–orbit coupling is less sure. That bears only on the energies to the gas.", "Some of these results are doubtful; see the notes after them."], "reacting_bonds": {"mechanism_searched": "The adatom binds one more F, which may also stay bound to the terrace. The path ends at the adsorbed RuF₅, if that has a minimum, and the desorption is then given only as an energy.", "bonds_to_form": ["Ru65–F70"], "bonds_free_to_break_or_stay": ["Al59–F70"]}, "outcome": "No path for this step was found, so the barrier is unknown. The search ended thus: “The search with the potential found no path.” The product is the lowest that a separate search with the potential found, relaxed by DFT.", "values": [{"quantity": "barrier", "definition": "No path was found.", "eV": null}, {"quantity": "reaction energy", "definition": "The energy of the products apart less that of the surface before the step. It's negative where the step releases energy. The surface after is the lowest of 6 relaxed forms.", "eV": {"r²SCAN+rVV10": 7.16, "rev-vdW-DF2": 6.83, "RPBE": 5.03}, "agreement": "The slab's 2 methods with dispersion agree on the sign, and span 0.33 eV, or 5% of r²SCAN+rVV10's value. RPBE, without dispersion, has the same sign as r²SCAN+rVV10.", "zero_point_term_to_add_eV": {"r²SCAN+rVV10": -0.01}}, {"quantity": "reaction energy to the lowest adsorbed product found", "definition": "The energy of the lowest adsorbed product found, less that of the surface before the step. It came from a later check, which compared the minima that DFT had already met with any new ones that a learned potential proposed and DFT relaxed. No path to it is given. In it the adatom is on 2 terrace atoms, and has F at 1.91 Å (clear of the terrace), F at 2.05 Å (on 1 terrace atom), F at 2.06 Å (on 1 terrace atom), F at 2.08 Å (on 1 terrace atom) and F at 2.08 Å (on 1 terrace atom).", "eV": {"r²SCAN+rVV10": 1.29, "rev-vdW-DF2": 1.26, "RPBE": 1.08}, "agreement": "The slab's 2 methods with dispersion agree on the sign, and span 0.03 eV, or 2% of r²SCAN+rVV10's value. RPBE, without dispersion, has the same sign as r²SCAN+rVV10."}, {"quantity": "desorption energy from the lowest adsorbed product found", "definition": "The energy of the products apart less that of this adsorbed product. No barrier to it was searched for.", "eV": {"r²SCAN+rVV10": 5.87, "rev-vdW-DF2": 5.56, "RPBE": 3.95}, "agreement": "The slab's 2 methods with dispersion agree on the sign, and span 0.31 eV, or 5% of r²SCAN+rVV10's value. RPBE, without dispersion, has the same sign as r²SCAN+rVV10."}], "notes": ["In the surface after the step the other adsorbed F atoms are in the lowest arrangement that was relaxed for this record, so the energies to the gas include their rearranging.", "In rev-vdW-DF2 the atoms' moments differ much from r²SCAN+rVV10's in the surface before the step and the surface after the step.", "In RPBE the atoms' moments differ much from r²SCAN+rVV10's in the surface before the step and the surface after the step."], "states": {"about": "All of these are r²SCAN+rVV10's, unless a key names another method. An atom's number is its place in the cell, and a bonded neighbour is any atom within about 1.3 times the sum of the covalent radii, which at a saddle can be a mere contact. Energies count from the surface before the step, with any arriving gas far away. Atoms' moments are Hirshfeld's. Where a molecule has no bound empty level, its LUMO is a state of its box. A d band's centre is taken from 10 eV below the Fermi level to 5 eV above. The dipole is the whole cell's, and is positive where its positive end is on top.", "in_order": [{"state": "the surface before the step", "is": "a minimum", "energy_eV": 0.0, "lengths_Å": {"Ru65–F70": 4.34, "Al59–F70": 1.86}, "bonded_neighbours_Å": {"Al59": "F70 1.86, F72 1.88, Ru40 2.56, Ru54 2.58, Ru38 2.63, Ru53 2.66, Ru56 2.72, Ru51 2.77, Al61 2.81, Al57 2.95, Al46 2.96", "Ru65": "F66 2.05, F67 2.05, F69 2.06, F68 2.06, Ru49 2.31, Al63 3.02, Al62 3.02, Al57 3.12, Al64 3.12", "F70": "Al59 1.86, Al57 1.94"}, "bader_charges_e": {"Al59": 2.19, "Ru65": 1.09, "F70": -0.91}, "moments_muB": {"cell": 1.44, "Al59": 0.0, "Ru65": 0.78, "F70": 0.0}, "work_function_eV": 5.07, "d_band_centres_from_the_fermi_level_eV": {"Ru65": -1.48}, "cell's_moment_by_method_muB": {"r²SCAN+rVV10": 1.4, "rev-vdW-DF2": 0.0, "RPBE": 0.2}, "dipole_e_Å": -0.14}, {"state": "the surface after the step", "is": "a minimum", "bonded_neighbours_Å": {"Al59": "F73 1.76, Ru51 2.51, Ru53 2.58, Ru38 2.60, Ru40 2.60, Ru54 2.71, Ru56 2.73, Al43 2.91, Al57 2.96, Al61 3.04"}, "bader_charges_e": {"Al59": 2.07}, "moments_muB": {"cell": -0.46, "Al59": 0.01}, "work_function_eV": 5.26, "cell's_moment_by_method_muB": {"r²SCAN+rVV10": 0.5, "rev-vdW-DF2": 0.0, "RPBE": 0.0}, "dipole_e_Å": -0.23}, {"state": "the leaving gas", "is": "a molecule of RuF₅", "lengths_Å": {"Ru65–F70": 1.84}, "bonded_neighbours_Å": {"Ru65": "F66 1.80, F69 1.84, F67 1.84, F70 1.84, F68 1.84", "F70": "Ru65 1.84"}, "bader_charges_e": {"Ru65": 2.45, "F70": -0.51}, "moments_muB": {"molecule": 3.0, "Ru65": 2.02, "F67": 0.2, "F68": 0.2, "F69": 0.2}, "homo_lumo_gap_eV": {"r²SCAN+rVV10": 2.1}}]}, "structures": {"about": "Positions in Å of the reacting groups and the atoms that hold them, with the vacuum along +z. The minima and saddles are r²SCAN+rVV10's. The slab is periodic in its plane, so two bonded atoms may be printed a cell apart.", "the surface before the step": "Ru49 3.00 4.21 12.13; Al57 4.67 6.26 12.97; Al59 7.56 6.51 12.42; Al62 1.34 2.21 12.75; Al63 1.33 6.21 12.75; Al64 4.67 2.16 12.96; Ru65 2.84 4.21 14.44; F66 4.21 2.70 14.62; F67 4.21 5.73 14.62; F68 1.46 2.69 14.49; F69 1.46 5.74 14.49; F70 6.36 6.68 13.82", "the surface after the step": "Ru49 -8.82 4.17 12.27; Al57 -7.44 6.37 12.29; Al59 -4.49 6.13 12.38; Al62 -4.48 10.62 12.24; Al63 -10.39 6.12 12.37; Al64 -7.44 1.97 12.25"}, "notes_on_the_results": {"doubts": ["In r²SCAN+rVV10 this slab is slightly lower with weak magnetic moments, which may be an artefact of the functional.", "The single point of the lowest adsorbed product has a force of 0.10 eV/Å, where the run that made its structure had 0.03.", "The program warned of the electronic state or energy of the lowest adsorbed product (changed order, unconfirmed state)."]}, "run_times": ["search for an adatom's site with the learned potential PET-MAD and D3(BJ), 2 runs (73 atoms): 816 to 860 s each on 16 vCPUs (AMD EPYC).", "r²SCAN+rVV10 relaxation, with the learned potential PET-MAD choosing the steps, 17 runs (67 to 73 atoms): 258 to 2,648 s each on 16 vCPUs (AMD EPYC, AMD EPYC 9755, Intel Xeon, Intel Xeon 6975P-C, Intel Xeon Platinum 8259CL).", "r²SCAN+rVV10 single point, with a search for lower electronic states, 17 runs (67 to 73 atoms): 598 to 5,510 s each on 16 vCPUs (AMD EPYC, AMD EPYC 9755, Intel Xeon, Intel Xeon 6975P-C).", "r²SCAN+rVV10 relaxations of a molecule in the DFT code, from several shapes and spins (6 atoms): 813 s on 8 vCPUs (AMD EPYC).", "starts for a second search with the learned potential PET-MAD and D3(BJ), 3 runs (73 atoms): 287 to 363 s each on 8 vCPUs (AMD EPYC).", "searches for saddles and their ends with a learned potential, and not DFT, 3 runs (73 atoms): 25 to 61 s each on one shared H100.", "search for the step's paths with the learned potential PET-MAD and D3(BJ), 3 runs (73 atoms): 3,486 to 11,142 s each on 16 vCPUs (AMD EPYC).", "search for the lowest product with the learned potential PET-MAD and D3(BJ) (73 atoms): 192 s on 16 vCPUs (AMD EPYC).", "relaxations with the learned potential PET-MAD and D3(BJ) (67 atoms): 569 s on 8 vCPUs (Intel Xeon).", "r²SCAN+rVV10 relaxation of a molecule in the DFT code, with the learned potential PET-MAD choosing the steps, 2 runs (6 atoms): 88 to 184 s each on 8 vCPUs (AMD EPYC).", "r²SCAN+rVV10 single point of a molecule in the DFT code, with a search for lower electronic states, 2 runs (6 atoms): 28 to 74 s each on 8 vCPUs (AMD EPYC, Intel Xeon).", "rev-vdW-DF2 single point of a molecule in the DFT code, with a search for lower electronic states (6 atoms): 39 s on 8 vCPUs (Intel Xeon).", "RPBE single point of a molecule in the DFT code, with a search for lower electronic states (6 atoms): 12 s on 8 vCPUs (AMD EPYC).", "rev-vdW-DF2 single point, with a search for lower electronic states, 3 runs (67 to 73 atoms): 168 to 877 s each on 16 vCPUs (AMD EPYC, Intel Xeon 6975P-C).", "RPBE single point, with a search for lower electronic states, 3 runs (67 to 73 atoms): 236 to 776 s each on 16 vCPUs (AMD EPYC, Intel Xeon, Intel Xeon 6975P-C).", "r²SCAN+rVV10 force constants by finite differences in the DFT code, 2 runs (67 to 73 atoms): 1,680 to 4,291 s each on 16 vCPUs (Intel Xeon).", "r²SCAN+rVV10 force constants by finite differences in the DFT code (6 atoms): 229 s on 8 vCPUs (AMD EPYC)."]}